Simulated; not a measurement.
{"title": "Electromigration: the electrons' wind on Pd as it jumps into a vacancy of Pd2Al3", "method": "Plane-wave PAW DFT, at 570 eV with a Fermi–Dirac smearing of 0.1 eV and no spin–orbit coupling, in a cell of 90 sites at the cold lattice. r²SCAN relaxed this named jump's ends, from shaken starts, and its path, by a nudged elastic band of five images that also tried three routes to the side, and searched its start and top for lower electronic states. Other routes through the crystal weren't searched here. On a spline through that band, and with no further relaxation, 21 images gave self-consistent Hamiltonians on 4×4×4 k-points, which the program projected on s, p and d orbitals on 2×2×2. The highest energy is that of a parabola through the top three. The wind is from our own script, and not from that program. It sets each Hamiltonian into the infinite crystal, solves for the scattered waves at the Fermi level (broadened by 0.06 eV) to all orders, fills them as a current would with one relaxation time for all, and sums their work on the atom and its yielding neighbours. Between images it interpolates the Hamiltonians by a cubic, and takes more points of that wherever the force peaks. PBEsol, RPBE and LAK take the same path, scaled to each one's own volume of the crystal, and start from the same spin state. This is a jump in the bulk, whereas atoms in a thin line mostly move along its boundaries and faces. LAK's energies aren't given.", "our tests": "From cells of 64 sites to ones of 108 or 125, r²SCAN's K changed by 1 to 11% for the own atoms of Al, Cu and Mo, by 9 µΩ·cm (over half of a value near zero) for Rh's, and by 40% for Ni in NiAl. From about 100 sites to twice as many, it changed by 7% for that jump and by 4% for one of Al in CuAl2. Twice as many images changed it by 2% or less for Mn in Cu and Nb in Al3Nb, by 3 and 12 µΩ·cm (17% and nearly all, of values near zero) for Ir in IrAl and Rh in RhSi, and by 6 to 48% for Co in Cu, Rh, Ir, W and Co2Si, whose electronic state seems to switch on the way. A band of 11 images changed it by at most 5% in five crooked jumps, and twice the broadening raised Mo's by 11%. On unrelaxed jumps in PBEsol, a rough second route through the program's own linear response gave the force at the top within about 15% in Cu and Al and 35% in Mo. The single relaxation time is untested, and matters most where electrons and holes nearly cancel.", "lab check": "This method missed its lab check. Against 14 firmly measured effective charges times resistivities, nearly all in noble or simple metals, the main method had the wrong sign in 1 (sodium, whose cold cell distorted), and erred by a factor of 1.7 on average, with a wrong sign counted as tenfold. Against 14 less certain ones it had the wrong sign in 4, and the factor was 3.3. In transition metals its sign was wrong in 3 of 4. Most measurements include the direct force, and laboratories differ severalfold. We found none for Ru, Mo, Rh, Ir, W or a compound.", "host": {"formula": "Pd2Al3", "structure": "D513", "space group": "P-3m1 (164)", "a, b and c in r²SCAN, Å": [4.218, 4.218, 5.163]}, "jump": {"sites": "from the Pd site to another", "length, Å": 4.3, "in units of a, b and c": [0.33, 0.67, 0.69], "its path, in r²SCAN": "With its copies this jump leads only within layers. By itself it then carries matter only that way, so K along the jump needn't be that of the drift. The path bends 2.0 Å off the straight line. It passes through a well 1.1 eV deep, and so is really more than one hop."}, "result": {"about": "K is the current's work over the whole jump, divided by the jump's length, the charge e and the current density. It's negative where the atom is pushed along the electrons' flow, towards the anode, and K over the metal's resistivity is the wind's part of this jump's effective charge Z*. The field's direct force isn't in it. An element's measured Z* combines all the jumps that carry it through the crystal, and a solute's also has the flow of vacancies around it.", "the wind's coefficient K, in µΩ·cm, for a current along the jump": {"r²SCAN": -244, "PBEsol": -240, "RPBE": -233, "LAK": -233}, "K with the Fermi level 0.05 eV lower and higher, in r²SCAN": [-250, -231], "direction": "As calculated, with the current along the jump, the wind pushes it along the electrons' flow in each method, and their range is 5% of their mean. K's real sign may be the opposite, since this method often had the wrong sign against the few, uncertain measurements in transition metals.", "K for other currents, over the jump's length in their direction, in r²SCAN": {"along c": -200, "across c": -336}, "the size of its mean force at 10 MA/cm², in r²SCAN, eV/µm": 0.24, "the highest energy over the start, with no current, eV": {"r²SCAN": 2.15, "PBEsol": 2.05, "RPBE": 1.82}, "rates": {"about": "The common logarithm of (kT/h) exp(−E/kT), per second, for this jump once the vacancy is there, with the highest energy as E. The prefactor is assumed, so it may be a power of ten or two off. In our tests, larger cells changed such barriers by up to 7%, or by up to about 2.5 powers of ten at 105 °C.", "105 °C": {"r²SCAN": -15.8, "PBEsol": -14.4, "RPBE": -11.4}, "400 °C": {"r²SCAN": -2.9, "PBEsol": -2.2, "RPBE": -0.5}}}, "along the path, in r²SCAN": {"the atom's progress along the jump at each image, Å": [0.03, 0.15, 0.29, 0.45, 0.64, 0.86, 1.09, 1.34, 1.59, 1.85, 2.11, 2.37, 2.63, 2.89, 3.15, 3.4, 3.62, 3.82, 3.98, 4.13, 4.27], "energy at each image, eV": [0.0, 0.2, 0.66, 1.24, 1.79, 2.1, 2.08, 1.84, 1.48, 1.15, 1.01, 1.13, 1.42, 1.78, 2.08, 2.12, 1.82, 1.31, 0.74, 0.24, 0.0], "K in each stretch between images, µΩ·cm": [-9, -104, -268, -430, -502, -428, -242, -98, -100, -192, -215, -120, -93, -232, -422, -493, -426, -288, -122, -12], "its nearest atoms in r²SCAN, Å": {"at the start": ["1 Al at 2.52", "2 Al at 2.57", "1 Al at 2.58", "2 Al at 2.64", "1 Al at 2.65", "1 Al at 2.66", "1 Pd at 2.92", "2 Pd at 2.94"], "at the top": ["1 Al at 2.40", "1 Al at 2.42", "1 Al at 2.43", "1 Al at 2.45"]}, "the whole defect's resistivity, µΩ·cm per at.%": {"by our script, with Ziman's formula, along the jump": {"at the start": 8.52, "at the middle image": 27.6}, "at the start, as a mean over directions": {"by that formula": 7.59, "by the program's own solver, in r²SCAN": 7.6}}}, "series": ["The electrons' wind on the host atoms in conductors for wiring"], "structures, in r²SCAN": {"crystal": {"primitive vectors, Å": [[4.218, 0.0, 0.0], [-2.109, 3.6529, 0.0], [0.0, 0.0, 5.1626]], "atoms, Å": ["Al 0 0 0", "Al 0 2.4353 3.3336", "Al 2.109 1.2176 1.829", "Pd 0 2.4353 0.8108", "Pd 2.109 1.2176 4.3517"], "supercell, in primitive vectors": [[-2, -1, 2], [1, 2, 2], [-1, 1, -2]]}, "the jump's two sites, Å": [[-0.0, 2.4353, 0.8108], [-0.0, 4.8705, 4.3517]], "the atom and its nearest at the start, from its first site": ["Pd 0.002 0.014 0.024", "Al -0.002 -0.003 2.539", "Al 2.108 1.22 -0.82", "Al -2.107 1.22 -0.82", "Al 0 -2.431 -0.807", "Al -2.109 -1.221 1.021", "Al 0.006 2.439 1.075", "Al 2.12 -1.221 1.02", "Al -0.004 0 -2.637", "Pd -0.001 2.436 -1.614", "Pd 2.104 -1.217 -1.618", "Pd -2.105 -1.216 -1.618", "Pd 2.1 3.648 0.021", "Pd -2.096 3.648 0.024", "Pd 4.218 0.003 0", "Pd -4.215 0.003 0.001", "Pd -2.107 -3.651 0.003", "Pd 2.11 -3.651 0.004", "Pd 2.105 -1.188 3.541", "Pd -2.103 -1.188 3.541"], "the atom and its nearest at the top, from its first site": ["Pd -1.258 0.766 0.629", "Al -2.186 1.272 -1.523", "Al 0.099 2.683 1.212", "Al -2.247 -1.409 1.077", "Al 0.03 -0.004 2.56", "Pd -2.093 3.588 0.029", "Pd -4.147 0.035 0.003", "Pd 0.001 2.438 -1.617", "Pd -2.091 -1.21 -1.619", "Al -4.203 2.428 1.013", "Al 0.055 -0.03 -2.599", "Al -2.164 3.693 2.54", "Al -4.24 0.016 2.535", "Pd -2.113 -1.194 3.564", "Al 2.044 1.194 -0.849", "Al 0 -2.372 -0.866", "Al -2.071 1.245 4.443", "Al 2.184 -1.256 1.009", "Pd -4.283 2.481 -1.655", "Pd -4.193 2.429 3.547", "Pd 2.119 3.632 0.009"]}, "run_times": ["r²SCAN relaxation of the perfect crystal (5 atoms): 21 s on 8 vCPUs (AMD EPYC).", "r²SCAN relaxations and nudged elastic band in the DFT code (89 atoms): 4,906 s on 16 vCPUs (Intel Xeon Platinum 8488C).", "r²SCAN single points along a jump, with their models in local orbitals, in the DFT code (89 atoms): 8,451 s on 16 vCPUs (Intel Xeon 6975P-C).", "PBEsol stresses of the perfect crystal, for its volume, in the DFT code (5 atoms): 26 s on 8 vCPUs (AMD EPYC).", "PBEsol single points along a jump, with their models in local orbitals, in the DFT code (89 atoms): 9,999 s on 16 vCPUs (AMD EPYC 9755).", "RPBE stresses of the perfect crystal, for its volume, in the DFT code (5 atoms): 28 s on 8 vCPUs (AMD EPYC).", "RPBE single points along a jump, with their models in local orbitals, in the DFT code (89 atoms): 6,493 s on 16 vCPUs (Intel Xeon 6975P-C).", "LAK stresses of the perfect crystal, for its volume, in the DFT code (5 atoms): 34 s on 8 vCPUs (Intel Xeon).", "LAK single points along a jump, with their models in local orbitals, in the DFT code (89 atoms): 16,018 s on 16 vCPUs (Intel Xeon Platinum 8375C).", "r²SCAN residual resistivity in the DFT code (89 atoms): 217 s on 16 vCPUs (Intel Xeon 6975P-C)."]}